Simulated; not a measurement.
{"formula": "SrAu2GaSn", "space_group": "I-4m2", "property": "optical response and colour of a metal", "method": {"name": "r²SCAN", "program": "dft", "known_error": "In our tests on 21 metals, its reflectance near 633 nm missed the measured one by 4 percentage points in the median, but by 19 to 28 in copper, TiN and AuAl₂, and in an earlier test by 38 in VN."}, "notes": ["The spectrum is that of independent particles, without local fields or spin–orbit coupling. The free electrons' damping isn't calculated, but taken as 0.1 eV. The transitions between bands are smeared by 0.1 eV, and their lifetimes, which would smooth peaks and dips, are left out.", "A reflectance is a flat surface's at normal incidence, and the colour is that of its mirror reflection in daylight. They and ε are means over polarisations. The film is free-standing and has that mean ε, and the sunlight is AM1.5G. The sphere is far smaller than the wavelength, and a value for a range is a mean over photon energy.", "r²SCAN puts the filled d bands of Au too high, so any transitions from them begin too low, in a true metal by some tenths of an eV.", "The lowest plasmon is taken as the first energy at which ε₁ rises through zero with an ε₂ under 2, or under 5 if that zero is sharp. The strongest peak of energy loss can lie far higher. Over 8 eV ε₁ often grazes zero, so the plasmon can be many eV wide, and another zero could have counted. Its energy hasn't been tested against measurement."], "values": {"unscreened_plasma_energy_of_free_electrons_eV": 5.88, "least_unscreened_plasma_energy_over_polarisations_eV": 4.7, "polarisation_of_plasmon_and_onset": "across c", "lowest_plasmon_eV": 12.33, "interband_onset_eV": null, "reflectance_percent": {"450 nm": 47, "550 nm": 68, "633 nm": 73, "650 nm": 73}, "permittivity_at_633_nm": {"ε1": -14, "ε2": 13}, "interband_ε2": {"0.5 eV": 56, "0.75 eV": 30, "1 eV": 22, "1.25 eV": 27, "1.5 eV": 27, "2 eV": 12, "3 eV": 8.0, "5 eV": 5.5}, "plasmonic_quality_−ε1/ε2_at_633_nm": 1.1, "colour_CIELAB": {"L*": 86, "a*": -2, "b*": 18, "C*": 18}, "sunlight_absorbed_by_an_opaque_piece_percent": 32, "daylight_through_a_10_nm_film_percent": 37, "width_of_hyperbolic_range_eV": 0.0, "absorption_of_a_small_sphere_in_water_um2_per_um3": {"400 to 700 nm": 26, "700 to 1350 nm": 4.2}, "mean_interband_ε2_from_800_to_2500_nm": 29}, "structure": {"cell": {"a": 4.48, "c": 11.719}, "sites": [["Sr", "2a", 0, 0, 0], ["Au", "4e", 0, 0, 0.3823], ["Ga", "2c", 0, 0.5, 0.25], ["Sn", "2d", 0, 0.5, 0.75]], "relaxed_in": "r²SCAN", "starting_structure": "a calculated one from the Alexandria database"}, "ground_state": {"method": "r²SCAN", "program": "dft", "energy_above_hull_meV_per_atom": 53, "magnetic_order": "none"}, "notes_on_the_results": {"notes": ["The free electrons' plasma energy is 5.88 eV (6.4 across c and 4.7 along c). The plasmon is given for light polarised across c, where the crystal conducts best. With the transitions between bands, the lowest plasmon lies at 12.33 eV, where that polarisation's ε₁ rises through zero and ε₂, with the free electrons' part, is 0.87.", "Up to 8 eV, the mean ε₂ of the transitions between bands has a local peak of 9.3 at 3.7 eV. For light polarised across c, the ε₂ of the transitions between bands is already over 1 at 0.3 eV, the lowest energy that is looked at, so no onset is given. A clear window, in which it stays under 1 just above the plasmon, is looked for only where the plasmon lies under 5 eV.", "At 633 nm, by axis, ε is −16 + 11i across c and −11 + 17i along c. Depending on the polarisation, it reflects 77% across c and 66% along c, a contrast of 11 points.", "The absorption of a small sphere of it in water has no strong, clear peak between 0.5 and 5 eV, but rises to 86 μm² per μm³ by 5 eV. The sphere's plasmon needs ε₁ near −3.5 and a small ε₂.", "From 2.70 eV to 3.17 eV, ε₁ is negative for one polarisation and positive for another, and that is the widest of several such stretches. But to count as hyperbolic it has to be larger in size than ε₂ in both, and no such range is 0.05 eV wide. Within that stretch it comes nearest at 2.88 eV, where ε is −3.4 + 6.3i across c and 3.3 + 8.7i along c.", "The remaining notes are on the crystal's structure and ground state.", "The crystal lies 53 meV per atom above another structure of this formula, one from OQMD in space group P4/nmm."]}, "run_times": {"this_property": ["r²SCAN single point with independent-particle optics (5 atoms, 512 k-points, 78 bands, k·p interpolation between the k-points): 83 s on 4 vCPUs (Intel Xeon)."]}}